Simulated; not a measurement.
{"formula": "V5Mn3", "space_group": "P4/mmm", "property": "relaxed structure and formation energy", "method": {"name": "r²SCAN", "program": "dft", "known_error": "On magnetic metals in our tests, it missed measured formation enthalpies by 0.08 eV per atom and volumes by 2% on average. Its competing phases and elements may have used any of our builds. Put on one zero, their energies agreed within 0.13 meV per atom in nine of ten, but about one magnetic run in fifty ended in another state."}, "notes": ["A learned potential took the relaxation's first steps, and DFT finished it. No distortion of lower symmetry was looked for, except any that an order of spins or orbitals brings, so the crystal may be unstable against one.", "The hull is built from a list of measured and predicted phases of these elements, in the same method. Most of those were relaxed by a learned potential and then loosely by DFT, which in a few left the potential's cell as it was.", "In our tests the cohesive energies of 22 transition metals missed by 0.4 eV per atom on average, and a compound carries its elements' errors in proportion.", "The states at the Fermi level are averaged over about 0.1 eV.", "A label such as V1 counts that element's sites, in the structure's order.", "The formation energy is relative to bcc V and antiferromagnetic δ-Mn (lower in r²SCAN than its usual form).", "Our list of phases has no other structure of this formula, so none was compared.", "r²SCAN can give a metal moments that are too large, or that the real one lacks, and can choose the wrong order.", "r²SCAN's large moments on V made several metals' volumes over 5% too large in our tests."], "values": {"formation_energy_eV_per_atom": -0.155, "energy_above_hull_meV_per_atom": 13, "cohesive_energy_eV_per_atom": 4.29, "band_gap_eV": 0.0, "states_at_fermi_level_per_eV_per_atom": 0.51, "unenhanced_sommerfeld_coefficient_mJ_per_K2_per_mol_of_atoms": 1.21, "density_g_per_cm3": 6.89, "volume_Å3_per_atom": 12.63, "magnetic_order": "ferrimagnetic", "kind_of_order_is_decided_in_this_method": true, "net_moment_μB_per_formula_unit": 0.02, "dimensions_of_bonding": 3, "is_polar": false, "nearest_neighbours_Å": {"V–Mn": 2.52}, "neighbours": {"V1": "8 Mn at 2.54 Å and 6 V at 2.92 Å", "V2": "5 Mn (4 at 2.53 and 1 at 2.99 Å) and 9 V (4 at 2.58 and 5 at 2.92 Å)", "V3": "5 Mn (4 at 2.52 and 1 at 3.00 Å) and 9 V (4 at 2.58, 1 at 2.88 and 4 at 2.92 Å)", "Mn1": "10 V (8 at 2.52 and 2 at 2.99 Å) and 4 Mn at 2.92 Å", "Mn2": "9 V (4 at 2.53, 4 at 2.54 and 1 at 3.00 Å) and 5 Mn (4 at 2.92 and 1 at 2.94 Å)"}, "lowest_mixture_of_other_formulas": [{"formula": "VMn", "space_group": "Pm-3m", "share_of_atoms": 0.75, "formation_energy_eV_per_atom": -0.224, "structure_is_from": "the Materials Project"}, {"formula": "V", "share_of_atoms": 0.25}], "energy_above_that_mixture_meV_per_atom": 13}, "structure": {"cell": {"a": 2.924, "c": 11.818}, "sites": [["V", "1a", 0, 0, 0], ["V", "2g", 0, 0, 0.2469], ["V", "2h", 0.5, 0.5, 0.378], ["Mn", "1b", 0, 0, 0.5], ["Mn", "2h", 0.5, 0.5, 0.1243]], "relaxed_in": "r²SCAN", "before_relaxation": {"source": "a calculated one from the Open Quantum Materials Database", "space_group": "P4/mmm", "cell": {"a": 2.87, "c": 11.653}, "sites": [["V", "1a", 0, 0, 0], ["V", "2g", 0, 0, 0.2436], ["V", "2h", 0.5, 0.5, 0.3784], ["Mn", "1b", 0, 0, 0.5], ["Mn", "2h", 0.5, 0.5, 0.123]]}}, "notes_on_the_results": {"notes": ["The relaxed crystal is itself among the listed phases, one from OQMD."]}, "run_times": {"relaxation_and_ground_state": ["The learned potential PET-OMat, first guess at the structure, which DFT may not use (8 atoms): 6 s on 4 vCPUs (AMD EPYC).", "r²SCAN single point, 73 runs (8 atoms, spin-polarised): from 40 s to 6.2 min (both of those: 484 k-points, light settings) on 4 vCPUs (AMD EPYC), summing to 3.1 h.", "r²SCAN relaxation, 8 runs (8 atoms, spin-polarised): from 16 s (392 k-points, 2 steps) to 22 s (864 k-points, 7 steps) on 16 vCPUs (AMD EPYC), summing to 2.5 min.", "r²SCAN relaxation (8 atoms, 392 k-points, 7 steps): 20 s on 4 vCPUs (AMD EPYC).", "r²SCAN single point, 11 runs (8 atoms): from 12 s (484 k-points, light settings) to 32 s (864 k-points, spin-polarised) on 4 vCPUs (AMD EPYC), summing to 4.2 min.", "r²SCAN single point, 6 runs (16 atoms, spin-polarised, light settings): from 16 s to 27 s (both of those: 256 k-points) on 16 vCPUs (AMD EPYC), summing to 2.3 min.", "r²SCAN relaxation, with its SCF unconverged (8 atoms, 392 k-points, spin-polarised, 1 step): 2.0 min on 16 vCPUs (AMD EPYC).", "r²SCAN relaxation (8 atoms, 392 k-points, spin-polarised, 8 steps): 8.8 min on 16 vCPUs (AMD EPYC).", "r²SCAN single point with band energies (8 atoms, 864 k-points, bands at 207 k-points, spin-polarised): 17 s on 16 vCPUs (AMD EPYC).", "Together these used 17 vCPU-hours."]}}